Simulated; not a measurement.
{"step": "H in the O vacancy → the vacancy + H on a nearby anion, in a cell of charge +1", "site": "a vacancy of O", "place": "2.1 Å into the amorphous Al₂O₃ from interface 1, monolayer WSe₂ under amorphous Al₂O₃", "stack": "amorphous Al₂O₃ on monolayer WSe₂", "series": ["the step H in the O vacancy → the vacancy + H on a nearby anion, in a cell of charge +1, at the O vacancy of amorphous Al₂O₃ in a stack of amorphous Al₂O₃ on monolayer WSe₂, by its depth at interface 1, monolayer WSe₂ under amorphous Al₂O₃"], "model": "The clean cell has 220 atoms and is 13.2 × 11.4 Å in the plane. It repeats 6 Å of monolayer WSe₂ and 13 Å of amorphous Al₂O₃, with no vacuum. The periodic stack alternates unstrained monolayer WSe₂ with amorphous Al₂O₃, whose outermost O atoms are 11 Å apart, across van der Waals gaps. The oxide's faces have 2.7 H atoms per nm², in six hydroxyl groups and one water molecule that is bound to Al. The oxide was melted and quenched alone, between flat walls, on the learned potential NEP89, and then annealed on the learned potential PET-MAD, while a restraint kept the film from polarising along the normal. This one was chosen from 8 that r²SCAN+rVV10 relaxed, by their energies, gaps, built-in fields and odd coordinations. r²SCAN+rVV10 aged it by keeping whichever of 126 local disturbances lowered it, and relaxed its atoms and its period. It is one model of many possible local structures.", "method": "Plane-wave PAW DFT in our DFT code, with waves that fade out about a cutoff of 510 eV and end at 561, the one k-point (¼, ¼, ¼) and 0.01 eV of Gaussian smearing. A model of springs sketched routes for this step, with its possible partners and the sides from which they meet. A learned potential followed those, and proposed 4 routes. The meta-GGA r²SCAN took a single point at each one's top, and relaxed the ends of each, with all atoms free in a fixed lattice. It ran a climbing-image nudged elastic band of five inner images on 2 of them, and the one with about the lowest top is given, with a preference for the named bonds and for low ends. The screened hybrid HSE06 then relaxed that route's ends and band again. The values in the double range-separated hybrid HISS are single points on HSE06's structures. In this stack r²SCAN has rVV10 and HSE06 has D3(BJ), and the others have no dispersion. A charge's periodic images are removed by this study's own solution of Komsa and Pasquarello's model for layered dielectrics. A band edge is the bulk's in the same functional, lined up by the potential in its layer. In the model that corrects for periodic images, the sheet has its bulk crystal's permittivities over one layer's spacing, and a further 0.6 Å of vacuum, with smoothed edges, parts it from the insulator on each side. That width was fitted to the far atoms' potentials in 58 charged states of such stacks with glasses, and in five with h-BN. Every functional's start, top and end were solved with a search for lower electronic states. This is one step at one site of one model, and another mechanism can be lower. The energies have no vibrations, tunnelling or temperature.", "known_errors": "Against 10 measured activation energies of H₂'s reaction with dangling bonds and of the H's loss, with zero-point terms, HSE06 was 0.35 eV off on average (16% of their size). That missed our marks, but beat predicting no change between like cases. The others' mean misses were: HISS 0.36 eV (17%), r²SCAN 0.39 eV (18%). At the Si and Ge of a channel, its barriers counted from H₂ in the gas were on average 0.33 eV too low (21%), and its energies to free an H atom 0.48 eV too high (18%). Some of the measured barriers count from H₂ dissolved in the oxide, which could move that first error by 0.1 eV (6%) either way. Those are all in Si, SiGe, SiC or SiO₂, and no other material's, passivant's or step's energy was checked. In 162 cases drawn at random, a wider search from another seed found a top over 0.1 eV lower in r²SCAN for 11, by up to 1.05 eV (65% of its barrier). In 124 cases, VASP's r²SCAN barrier on the same structures differed by 0.01 eV on average (0.9%).", "notes": ["In HSE06 and r²SCAN an atom over 5 Å away moves by over 0.4 Å between the ends, so the energies may include a change in the stack itself.", "In r²SCAN the program warned that an end may lie above its minimum, which would make the barrier from it too low.", "In r²SCAN the end lies under 0.03 eV below the top, and so is hardly a minimum.", "In r²SCAN the path dips at least 0.07 eV under its start on that side of the top, so the barrier from that dip is higher.", "In r²SCAN another route's start, with the reactants placed otherwise, lies 0.19 eV under this one's, so the barrier from there is that much higher.", "The two paths differ in whether Al77–O186 changes, so some of the functionals' spread may come from that."], "conventions": "The reaction energy is the end's less the start's. Each is this route's own local minimum, with the reactants or the products side by side, and their lowest form can lie well under it. Atoms keep their numbers in the clean stack, but for added ones and the site's own H, which follow those, and z runs across the layers. Each near atom is given in one periodic image, so a bond may cross the cell's edge. An IAO charge is an atom's charge in our DFT code's intrinsic atomic orbitals. This thin cell's gap is wider than the bulk's, so it can hold a carrier on atoms that it would leave in a thick layer.", "bonds_in_HSE06": {"broken": ["Al75–H221", "Al77–O186", "Al85–O136", "Al88–O135"], "formed": ["Al75–Al108", "Al88–O153", "Al106–O156", "O136–H221"]}, "barrier_eV": {"HSE06": 2.3, "HISS": 2.59, "r²SCAN": 2.3}, "reverse_barrier_eV": {"HSE06": 0.06, "HISS": 0.06, "r²SCAN": 0.0}, "reaction_energy_eV": {"HSE06": 2.24, "HISS": 2.54, "r²SCAN": 2.3}, "agreement_of_the_functionals": {"spread_of_the_barrier": "0.29 eV, or 13% of HSE06's barrier", "all_give_the_reaction_energy_one_sign": true}, "paths": {"HSE06": {"distance_along_it_angstrom": [0.0, 1.09, 1.83, 3.26, 4.65, 5.8, 6.7], "uncorrected_energy_eV": [0.0, 0.0, 0.01, 0.04, 2.32, 2.27, 2.26], "lengths_angstrom": {"Al75–Al108": [3.33, 3.3, 3.3, 3.25, 2.97, 2.75, 2.73], "Al75–H221": [1.59, 1.59, 1.59, 1.58, 2.36, 3.37, 3.51], "Al77–O186": [2.24, 2.5, 2.53, 2.52, 2.57, 2.57, 2.58], "Al85–O136": [2.14, 2.18, 2.29, 2.85, 3.39, 3.09, 3.04], "Al88–O135": [1.89, 2.59, 2.6, 2.58, 2.57, 2.49, 2.45], "Al88–O153": [2.77, 1.92, 1.92, 1.92, 1.93, 1.94, 1.95], "Al106–O156": [3.05, 3.0, 2.93, 2.43, 2.16, 2.21, 2.27], "Al108–H221": [2.64, 2.6, 2.59, 2.46, 2.01, 2.28, 2.32], "O136–H221": [2.94, 2.91, 2.87, 2.6, 1.09, 0.97, 0.97]}}, "r²SCAN": {"distance_along_it_angstrom": [0.0, 0.82, 1.46, 3.21, 4.39, 5.54, 7.05], "uncorrected_energy_eV": [0.0, -0.05, -0.07, -0.02, 0.19, 2.32, 2.3], "lengths_angstrom": {"Al75–Al108": [3.27, 3.26, 3.3, 3.26, 3.13, 2.94, 2.74], "Al75–H221": [1.61, 1.61, 1.6, 1.6, 1.63, 2.61, 3.6], "Al85–O136": [2.1, 2.09, 2.11, 2.48, 3.02, 3.3, 3.01], "Al88–O135": [1.92, 2.58, 2.59, 2.56, 2.57, 2.54, 2.43], "Al88–O153": [2.62, 1.92, 1.92, 1.93, 1.93, 1.93, 1.95], "Al106–O156": [3.0, 2.98, 2.96, 2.72, 2.15, 2.14, 2.2], "Al108–H221": [2.42, 2.45, 2.57, 2.46, 2.21, 2.06, 2.34], "O136–H221": [2.86, 2.87, 2.9, 2.72, 2.24, 1.04, 0.98]}}}, "hydrogen's_vibrations_in_r²SCAN": {"moving_atoms_with_all_others_held": ["H221"], "harmonic_modes_per_cm": {"start": [668, 723, 1794], "top": [564, 1055, 2416], "end": [535, 966, 3373]}, "note": "The top's unstable mode needs atoms that are held here, so it isn't among these, and the top's zero-point term keeps a mode too many.", "zero_point_energy_to_add_eV": {"barrier": {"H": 0.053, "D": 0.037}, "reverse_barrier": {"H": -0.052, "D": -0.037}, "reaction_energy": {"H": 0.105, "D": 0.074}}}, "rates": {"about": "Estimates as (kT/h) exp(−barrier/kT), with any zero-point term above, and with no entropy or tunnelling. They are for atoms that already lie as at that end, so the supply of a reactant isn't in them. A barrier under 0.15 eV has none, nor has a path with no top between its ends, or an end that is held or that lies over a dip. The isotope ratio is from the harmonic partition functions of the modes above. An error of 0.1 eV is a factor of 18 at 125 °C, and of 6 at 400 °C.", "forward at 125 °C": {"log10_per_second": {"HSE06": -16.9, "HISS": -20.5, "r²SCAN": -16.9}, "spread_in_decades": 3.6, "rate_over_that_with_D_for_every_moving_H": 0.7}, "forward at 400 °C": {"log10_per_second": {"HSE06": -4.5, "HISS": -6.6, "r²SCAN": -4.5}, "spread_in_decades": 2.1, "rate_over_that_with_D_for_every_moving_H": 0.8}}, "electrons_in_HSE06": {"gap of monolayer WSe₂, eV": 1.75, "start": {"iao_charges": {"H221": -0.23, "Al75": 1.11, "Al104": 1.32, "Al108": 1.29, "O136": -0.91}}, "top": {"iao_charges": {"H221": 0.29, "Al75": 0.68, "Al104": 1.32, "Al108": 1.2, "O136": -0.85}, "localised orbitals over the valence edge of monolayer WSe₂": [{"eV": 0.7, "spin": "both", "filling": 1.0, "largest_shares": {"Al75": 0.31, "H221": 0.24, "O136": 0.08, "O138": 0.06}}]}, "end": {"iao_charges": {"H221": 0.38, "Al75": 0.74, "Al104": 1.3, "Al108": 1.01, "O136": -0.79}, "localised orbitals over the valence edge of monolayer WSe₂": [{"eV": 0.62, "spin": "both", "filling": 1.0, "largest_shares": {"Al75": 0.39, "Al108": 0.16, "O180": 0.07, "O138": 0.06}}]}}, "ends_in_HSE06": {"start": [{"atom": "H221", "bonds_angstrom": {"Al75": 1.593}}, {"atom": "Al75", "bonds_angstrom": {"H221": 1.593, "O138": 1.768, "O128": 1.781, "O149": 1.796}, "bond_angles_degrees": [98.3, 105.4, 106.5, 112.1, 115.2, 116.9]}, {"atom": "Al104", "bonds_angstrom": {"O209": 1.857, "O138": 1.859, "O210": 1.916, "O178": 1.93, "O175": 1.968}}, {"atom": "Al108", "bonds_angstrom": {"O180": 1.667, "O136": 1.754, "O183": 1.789, "O137": 1.847}, "bond_angles_degrees": [85.3, 88.5, 109.8, 112.6, 123.2, 123.5]}, {"atom": "O136", "bonds_angstrom": {"Al108": 1.754, "Al55": 1.763, "Al85": 2.143}, "bond_angles_degrees": [85.6, 104.5, 122.6]}], "end": [{"atom": "H221", "bonds_angstrom": {"O136": 0.973}}, {"atom": "Al75", "bonds_angstrom": {"O138": 1.816, "O128": 1.84, "O149": 1.879, "Al108": 2.728}, "bond_angles_degrees": [86.0, 90.9, 95.0, 101.9, 109.8, 155.1]}, {"atom": "Al104", "bonds_angstrom": {"O138": 1.884, "O209": 1.887, "O210": 1.915, "O178": 1.93, "O175": 2.022, "O183": 2.252}}, {"atom": "Al108", "bonds_angstrom": {"O180": 1.722, "O183": 1.845, "O136": 1.864, "O137": 2.013, "Al75": 2.728}}, {"atom": "O136", "bonds_angstrom": {"H221": 0.973, "Al55": 1.783, "Al108": 1.864}, "bond_angles_degrees": [105.6, 107.5, 115.4]}]}, "near_atoms_in_HSE06_angstrom": {"start": {"H221": [0.48, -1.07, -0.05], "O136": [0.28, 1.85, 0.3], "Al108": [1.57, 1.01, 1.15], "Al75": [1.12, -2.27, 0.78], "Al55": [-1.17, 1.5, 1.25], "O210": [-1.66, -0.04, 1.97], "O183": [0.99, 0.5, 2.77], "Se24": [-0.16, 0.72, -2.87], "O180": [2.88, 0.32, 0.39], "H214": [-2.52, 2.15, -0.67], "O138": [0.82, -1.92, 2.49], "O154": [-2.63, 1.85, 0.25], "O137": [1.99, 2.61, 1.98], "Al104": [-0.73, -1.18, 3.2], "O149": [0.16, -3.77, 0.65], "O128": [2.89, -2.49, 0.65], "O132": [-1.19, 2.89, 2.41], "Al73": [3.85, -0.92, 1.07], "Al91": [-1.53, -3.69, 1.36], "Al85": [1.45, 3.61, 0.6], "Al111": [1.64, 1.98, 3.62], "H213": [3.48, 2.51, -0.29], "O167": [3.47, -0.78, 2.89], "O203": [-0.05, 4.57, 0.74], "O115": [3.1, 3.39, -0.22], "O135": [2.4, -2.64, 4.66], "O156": [-5.69, -2.57, 0.62], "Al88": [3.7, -2.13, 5.92], "Al106": [6.46, -5.41, 0.23], "Al77": [3.58, -4.87, 6.49], "O153": [5.33, -1.65, 8.11], "O186": [4.75, -4.62, 8.38]}, "top, those over 0.1 Å from the start": {"H221": [0.0, 0.0, 0.0], "O136": [-0.14, 1.06, 0.22], "Al108": [1.4, 0.89, 1.14], "Al75": [0.98, -2.02, 0.72], "Al55": [-1.5, 1.3, 1.3], "O210": [-1.85, -0.2, 2.1], "Se24": [0.13, 0.77, -2.92], "O180": [2.97, 0.64, 0.55], "H214": [-2.84, 1.36, -0.69], "O138": [0.7, -1.95, 2.52], "O154": [-2.93, 1.57, 0.25], "O137": [1.54, 2.6, 1.85], "Al104": [-0.83, -1.26, 3.28], "O149": [0.07, -3.66, 0.6], "O128": [2.81, -2.34, 0.7], "O132": [-1.29, 2.78, 2.31], "Al73": [3.74, -0.79, 1.12], "Al85": [1.63, 3.91, 0.72], "Al111": [1.53, 1.97, 3.56], "H213": [3.49, 2.6, -0.02], "O115": [3.18, 3.52, -0.09], "O135": [2.27, -2.66, 4.63], "O156": [-5.99, -3.04, 0.63], "Al88": [4.01, -1.99, 6.39], "Al106": [6.54, -5.07, 0.33], "Al77": [3.36, -4.84, 6.38], "O153": [5.08, -1.71, 7.97], "O186": [4.72, -4.65, 8.54]}, "end, those over 0.1 Å from the start": {"H221": [-0.25, 0.89, -0.63], "O136": [-0.14, 1.42, 0.19], "Al108": [1.32, 0.67, 1.08], "Al75": [1.06, -2.03, 0.81], "Al55": [-1.53, 1.39, 1.31], "O210": [-1.82, -0.15, 2.05], "O183": [0.85, 0.37, 2.84], "Se24": [0.04, 0.74, -2.93], "O180": [2.97, 0.66, 0.58], "H214": [-2.86, 1.42, -0.71], "O138": [0.8, -2.06, 2.6], "O154": [-2.93, 1.61, 0.23], "O137": [1.51, 2.51, 1.87], "O149": [0.12, -3.64, 0.61], "O128": [2.87, -2.35, 0.68], "O132": [-1.3, 2.83, 2.34], "Al73": [3.76, -0.78, 1.12], "Al85": [1.61, 3.84, 0.77], "Al111": [1.52, 1.91, 3.54], "H213": [3.45, 2.52, 0.07], "O115": [3.17, 3.45, -0.04], "O156": [-5.95, -2.99, 0.63], "Al88": [3.99, -2.0, 6.37], "Al106": [6.54, -5.13, 0.34], "Al77": [3.37, -4.85, 6.38], "O153": [5.09, -1.71, 7.96], "O186": [4.74, -4.65, 8.56]}}, "other_routes_in_r²SCAN": ["Its top lies 0.45 eV over the given one's."], "run_times": ["r²SCAN relaxation in our DFT code (220 atoms): 133 s on 16 vCPUs (AMD EPYC).", "r²SCAN single point with a search for lower states in our DFT code, 4 runs (220 atoms): 331 to 958 s each on 16 vCPUs (AMD EPYC, Intel Xeon).", "sketches of the reaction's routes from a model of springs: 4 s on 2 vCPUs (AMD EPYC).", "searches for saddles and their ends with a learned potential, and not DFT (220 atoms): 74 s on one shared H100.", "r²SCAN single point in our DFT code, 4 runs (220 atoms): 37 to 124 s each on 16 vCPUs (AMD EPYC, AMD EPYC 9755, Intel Xeon).", "r²SCAN relaxation of a reaction's end in our DFT code, 8 runs (220 atoms): 136 to 674 s each on 16 vCPUs (AMD EPYC, Intel Xeon, Intel Xeon 6975P-C).", "r²SCAN elastic band in our DFT code, 2 runs (220 atoms): 1,390 to 1,591 s each on 16 vCPUs (AMD EPYC, Intel Xeon).", "HSE06 relaxation in our DFT code (220 atoms): 34 s on one H200.", "HSE06 single point with a search for lower states in our DFT code (220 atoms): 45 s on one H200.", "HSE06 relaxation of a reaction's end in our DFT code, 2 runs (220 atoms): 940 to 973 s each on 16 vCPUs (AMD EPYC).", "HSE06 elastic band in our DFT code (220 atoms): 2,904 s on 32 vCPUs (AMD EPYC).", "HSE06 single point with a search for lower states in our DFT code, 3 runs (220 atoms): 800 to 1,300 s each on 32 vCPUs (AMD EPYC, Intel Xeon).", "HISS single point with a search for lower states in our DFT code, 3 runs (220 atoms): 953 to 1,859 s each on 32 vCPUs (AMD EPYC, Intel Xeon).", "HISS single point with a search for lower states in our DFT code (220 atoms): 72 s on one H100.", "r²SCAN displacements of hydrogen in our DFT code, 3 runs (220 atoms): 117 to 387 s each on 16 vCPUs (AMD EPYC, Intel Xeon)."]}